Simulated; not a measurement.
{"formula": "Mg4In2Ga", "space_group": "Immm", "property": "relaxed structure and formation energy", "method": {"name": "r²SCAN", "program": "dft", "known_error": "On alloys and other crystals with few anions or none in our tests, it missed measured formation enthalpies by 0.05 eV per atom and volumes by 1.5% on average. Its competing phases and elements may have used any of our builds. Put on one zero, their energies agreed within 0.13 meV per atom in nine of ten, but about one magnetic run in fifty ended in another state."}, "notes": ["The hull is built from a list of measured and predicted phases of these elements, in the same method. Most of those were relaxed by a learned potential and then loosely by DFT, which in a few left the potential's cell as it was.", "The states at the Fermi level are averaged over about 0.1 eV.", "A label such as Mg1 counts that element's sites, in the structure's order.", "The formation energy is relative to hcp Mg, tetragonal In and α-Ga.", "Our list of phases has no other structure of this formula, so none was compared."], "values": {"formation_energy_eV_per_atom": -0.066, "energy_above_hull_meV_per_atom": 81, "cohesive_energy_eV_per_atom": 2.13, "band_gap_eV": 0.0, "states_at_fermi_level_per_eV_per_atom": 0.27, "unenhanced_sommerfeld_coefficient_mJ_per_K2_per_mol_of_atoms": 0.63, "density_g_per_cm3": 4.2, "volume_Å3_per_atom": 22.41, "magnetic_order": "none", "dimensions_of_bonding": 3, "is_polar": false, "nearest_neighbours_Å": {"Mg–Ga": 2.82, "Mg–In": 3.08}, "neighbours": {"Mg1": "2 Ga at 2.82 Å, 4 In (2 at 3.10 and 2 at 3.12 Å) and 4 Mg at 3.16 Å", "Mg2": "2 Ga at 2.92 Å, 7 Mg (1 at 2.97, 4 at 3.16 and 2 at 3.57 Å) and 2 In at 3.08 Å", "In": "6 Mg (2 at 3.08, 2 at 3.10 and 2 at 3.12 Å) and 6 In (4 at 3.17 and 2 at 3.57 Å) [anticuboctahedron]", "Ga": "8 Mg (4 at 2.82 and 4 at 2.92 Å)"}, "shortest_distances_of_other_pairs_Å": {"Ga–Ga": 3.57}, "lowest_mixture_of_other_formulas": [{"formula": "Mg6In2Ga", "space_group": "P-62m", "share_of_atoms": 0.429, "formation_energy_eV_per_atom": -0.145, "structure_is_from": "Alexandria"}, {"formula": "MgIn", "space_group": "P4/mmm", "share_of_atoms": 0.381, "formation_energy_eV_per_atom": -0.136, "structure_is_from": "the Materials Project"}, {"formula": "MgGa", "space_group": "Cmcm", "share_of_atoms": 0.191, "formation_energy_eV_per_atom": -0.173, "structure_is_by_analogy": true}], "energy_above_that_mixture_meV_per_atom": 81}, "structure": {"cell": {"a": 3.571, "b": 5.028, "c": 17.472}, "sites": [["Mg", "4i", 0, 0, 0.1252], ["Mg", "4i", 0, 0, 0.4149], ["In", "4j", 0.5, 0, 0.2714], ["Ga", "2b", 0, 0.5, 0.5]], "relaxed_in": "r²SCAN", "before_relaxation": {"source": "a calculated one from the Alexandria database", "space_group": "Immm", "cell": {"a": 3.276, "b": 5.387, "c": 18.216}, "sites": [["Mg", "4i", 0, 0, 0.1289], ["Mg", "4i", 0, 0, 0.4189], ["In", "4j", 0.5, 0, 0.2745], ["Ga", "2b", 0, 0.5, 0.5]]}}, "notes_on_the_results": {"notes": ["DFT reaches this structure both by itself and after a learned potential has taken the relaxation's first steps. No distortion of lower symmetry was looked for, except any that an order of spins or orbitals brings, so the crystal may be unstable against one.", "No moments survive from a start with parallel spins."]}, "run_times": {"relaxation_and_ground_state": ["The learned potential PET-MAD, first guess at the structure, which DFT may not use (7 atoms): 16 s on 4 vCPUs (Intel Xeon).", "r²SCAN single point, 5 runs (7 atoms): from 6 s (240 k-points, light settings) to 24 s (560 k-points) on 4 vCPUs (Intel Xeon), summing to 82 s.", "r²SCAN relaxation, 4 runs (7 atoms): from 7 s (560 k-points, 6 steps) to 12 s (240 k-points, 12 steps) on 16 vCPUs (AMD EPYC), summing to 37 s.", "r²SCAN relaxation (7 atoms, 96 k-points, 6 steps): 18 s on 4 vCPUs (Intel Xeon).", "r²SCAN single point with band energies (7 atoms, 336 k-points, bands at 229 k-points): 7 s on 16 vCPUs (AMD EPYC).", "Together these used 19 vCPU-minutes."]}}